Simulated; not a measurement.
{"material": "amorphous Ti₆₉Nb₁₇Ge₁₄ oxide", "family": "optical oxide films and glasses", "design": {"base": "Ti", "second": "Ge", "second_percent": 14, "third": "Nb", "third_percent": 17, "fourth": null, "fourth_percent": 0}, "nominal_atomic_percent": {"Ge": 4.54, "Nb": 5.51, "O": 67.59, "Ti": 22.37}, "method": "One cell of this glass, which learned potentials quenched from the melt and DFT then relaxed. One cell's values scatter about the glass's. Springs kept the hot anions from pairing. So fast a quench leaves more disorder than a real glass has, and the composition may really crystallise or unmix. VASP then calculated the cells in r²SCAN+rVV10 at one k-point, without spin. A cell counts as relaxed if no force is over 0.15 eV/Å. A learned potential proposes how the ions follow a strain or a field, and directions in which it slides are pinned. That can leave one cell's modulus a fifth too high. The moduli are Voigt's averages, an upper bound. Neighbours are counted within 1.32 times the cation's usual distance to its three nearest anions, and their means are over the cations. The mean bond length averages each kind of bond's median. The formation energy is from the elements' crystals and molecules, whose runs had their own cutoff and k-meshes, with no correction. The electrons' responses are plain r²SCAN's. The spectrum is of independent electrons on a finer mesh, with the empty bands raised by HSE06's shift. Tauc's line is fitted where α is 30,000 to 200,000 per cm, and no gap is given where it ends well below the cells' lowest transitions. The index is at 633 nm, from ε∞ in a finite field, with that spectrum's dispersion.", "check_against_measurements": {"summary": "Against measurements on dense films and bulk glasses of oxides and oxynitrides, this method's mean error, and its root-mean-square error in a change, were: density 1% low and 5% (45 cases); Young's modulus 18% low and 21% (29 cases); index 1% high and 3% (34 cases); dielectric constant κ 3% low and 37% (76 cases); Tauc gap 13% low and 23% (31 cases, and 1 with no value). Over amorphous materials of all sorts, they were 1% high and 2% for 50 bond lengths, and 1% high and 13% for 53 coordination numbers. No formation energy or thermal conductivity was compared.", "properties": {"density": {"bar": "met", "least_change_taken_as_resolved": "12%"}, "Young's modulus": {"bar": "missed, with an error in a change of 21% (23% among films), against a bar of 11% and 64% for predicting no change", "least_change_taken_as_resolved": "26%"}, "refractive index": {"bar": "missed, with an error in a change of 4.1% among films, against a bar of 3.5% and 19% for predicting no change", "least_change_taken_as_resolved": "7%"}, "dielectric constant κ": {"bar": "missed, with an error in a change of 37% (45% among films), against a bar of 15% and 90% for predicting no change", "least_change_taken_as_resolved": "57%"}, "Tauc gap": {"bar": "missed, with an error in a change of 23%, against a bar of 9% and 39% for predicting no change", "least_change_taken_as_resolved": "26%"}, "mean bond length": {"bar": "missed, with an error in a change of 2.7% among films, against a bar of 2% and 22% for predicting no change", "least_change_taken_as_resolved": "4%"}, "mean coordination number": {"bar": "missed, with an error in a change of 13% (15% among films), against a bar of 10% and 69% for predicting no change", "least_change_taken_as_resolved": "17%"}}}, "atoms_in_the_cell": {"Ge": 5, "Nb": 4, "O": 66, "Ti": 23}, "density_g_per_cm3": 4.039, "youngs_modulus_gpa": 103.264, "mean_coordination": 5.375, "mean_bond_length_angstrom": 1.919, "formation_energy_ev_per_atom": -2.986, "static_dielectric_constant": 24.082, "refractive_index": 2.263, "tauc_gap_ev": 4.034, "bulk_modulus_gpa": 74.568, "shear_modulus_gpa": 40.681, "electronic_dielectric_constant": 4.844, "hse06_gap_between_levels_at_gamma_ev": 4.062, "failures": [], "structure_from_the_learned_potential": {"cubic_cell_side_angstrom": 10.575, "positions_angstrom": {"Ge": [[7.498, 1.381, 9.83], [10.466, 3.265, 7.03], [6.482, 2.443, 4.33], [5.889, 8.461, 3.155], [0.857, 9.801, 9.046]], "Nb": [[3.738, 4.295, 2.227], [0.373, 0.673, 3.675], [9.163, 4.33, 0.015], [0.488, 6.355, 8.322]], "O": [[4.14, 8.917, 3.248], [3.963, 7.672, 8.272], [4.954, 9.698, 6.963], [7.064, 4.491, 9.906], [6.211, 6.808, 2.554], [1.98, 9.136, 2.227], [0.269, 7.265, 1.457], [1.595, 6.267, 6.807], [6.547, 7.142, 7.189], [9.567, 6.764, 7.398], [1.281, 2.293, 6.506], [0.429, 4.162, 8.432], [10.517, 9.952, 10.554], [5.658, 9.264, 1.509], [2.248, 5.282, 1.702], [3.856, 5.66, 3.633], [0.368, 2.477, 4.07], [2.916, 2.947, 0.694], [5.779, 7.625, 4.781], [3.212, 3.297, 8.495], [5.936, 1.598, 2.876], [8.314, 8.238, 1.046], [10.069, 10.34, 7.977], [8.804, 2.481, 10.015], [7.095, 9.623, 3.595], [8.115, 2.889, 3.956], [9.825, 9.748, 2.978], [4.858, 5.147, 8.401], [9.975, 4.449, 5.87], [7.812, 9.631, 6.366], [5.34, 9.48, 9.741], [1.487, 7.259, 4.033], [7.5, 5.458, 4.658], [5.957, 2.068, 10.538], [4.678, 4.837, 0.382], [2.893, 4.23, 6.053], [2.301, 5.585, 9.538], [5.547, 3.765, 5.088], [6.544, 1.252, 5.61], [9.944, 5.247, 3.08], [0.328, 3.845, 0.481], [9.66, 5.874, 9.77], [9.047, 2.326, 7.227], [3.214, 2.894, 3.405], [3.957, 1.891, 6.362], [3.915, 0.561, 1.324], [7.223, 0.742, 8.225], [2.115, 10.324, 7.859], [4.604, 5.871, 6.008], [1.544, 4.84, 4.234], [8.147, 4.933, 1.466], [1.044, 1.087, 1.912], [3.255, 7.963, 5.557], [1.525, 1.756, 9.518], [3.581, 7.512, 0.504], [5.705, 4.433, 2.564], [7.981, 8.551, 8.885], [8.885, 7.799, 5.176], [5.814, 2.91, 7.812], [6.089, 6.938, 10.415], [7.443, 0.092, 0.438], [2.566, 9.928, 10.242], [4.252, 0.914, 8.628], [9.619, 0.37, 5.188], [0.958, 8.036, 8.93], [1.802, 10.503, 4.571]], "Ti": [[5.537, 3.743, 9.479], [2.488, 8.822, 4.063], [1.997, 3.209, 4.752], [2.684, 1.634, 7.781], [1.852, 3.776, 9.886], [3.941, 9.612, 8.724], [8.133, 7.91, 7.108], [4.541, 4.038, 6.849], [2.657, 6.068, 5.33], [8.586, 9.379, 4.584], [0.884, 6.078, 2.678], [6.449, 5.581, 1.099], [2.245, 1.179, 0.582], [5.501, 1.015, 7.095], [8.843, 0.528, 6.997], [8.961, 4.465, 4.361], [9.984, 8.822, 1.303], [5.739, 5.671, 4.269], [4.985, 7.822, 6.513], [3.52, 9.134, 1.284], [5.766, 0.66, 1.378], [4.014, 6.433, 9.674], [7.002, 8.618, 10.36]]}}, "structure_relaxed_by_dft": {"cubic_cell_side_angstrom": 10.593, "positions_angstrom": {"Ge": [[7.524, 1.39, 9.855], [10.482, 3.267, 7.035], [6.49, 2.452, 4.331], [5.894, 8.478, 3.172], [0.884, 9.816, 9.087]], "Nb": [[3.74, 4.302, 2.221], [0.378, 0.656, 3.679], [9.175, 4.353, 0.024], [0.494, 6.371, 8.34]], "O": [[4.141, 8.941, 3.252], [3.976, 7.696, 8.295], [4.976, 9.71, 6.985], [7.082, 4.486, 9.919], [6.181, 6.818, 2.565], [1.982, 9.136, 2.238], [0.239, 7.285, 1.486], [1.603, 6.238, 6.816], [6.566, 7.158, 7.19], [9.604, 6.81, 7.408], [1.292, 2.303, 6.521], [0.441, 4.163, 8.441], [10.508, 9.927, 10.575], [5.669, 9.277, 1.517], [2.267, 5.323, 1.709], [3.87, 5.662, 3.657], [0.378, 2.46, 4.068], [2.922, 2.975, 0.693], [5.79, 7.642, 4.795], [3.221, 3.303, 8.494], [5.935, 1.605, 2.872], [8.285, 8.234, 1.06], [10.107, 10.342, 8.001], [8.839, 2.48, 10.075], [7.099, 9.654, 3.612], [8.134, 2.896, 3.956], [9.822, 9.775, 2.985], [4.862, 5.158, 8.427], [9.979, 4.449, 5.875], [7.827, 9.658, 6.39], [5.335, 9.521, 9.786], [1.497, 7.254, 4.04], [7.51, 5.479, 4.649], [5.97, 2.07, 10.555], [4.682, 4.86, 0.374], [2.929, 4.214, 6.024], [2.301, 5.592, 9.554], [5.556, 3.778, 5.09], [6.552, 1.26, 5.615], [9.965, 5.222, 3.064], [0.341, 3.887, 0.476], [9.679, 5.883, 9.77], [9.068, 2.319, 7.263], [3.223, 2.898, 3.398], [3.979, 1.876, 6.373], [3.931, 0.556, 1.307], [7.237, 0.749, 8.246], [2.136, 10.353, 7.873], [4.619, 5.884, 6.04], [1.53, 4.844, 4.244], [8.156, 4.996, 1.458], [1.054, 1.067, 1.91], [3.268, 7.963, 5.564], [1.544, 1.765, 9.542], [3.583, 7.543, 0.487], [5.704, 4.439, 2.553], [7.973, 8.576, 8.901], [8.895, 7.823, 5.179], [5.822, 2.927, 7.82], [6.091, 6.951, 10.428], [7.459, 0.086, 0.441], [2.552, 9.955, 10.262], [4.272, 0.913, 8.637], [9.652, 0.366, 5.212], [0.997, 8.049, 8.931], [1.81, 10.51, 4.577]], "Ti": [[5.552, 3.747, 9.496], [2.493, 8.827, 4.066], [1.997, 3.214, 4.743], [2.71, 1.641, 7.77], [1.838, 3.777, 9.887], [3.945, 9.634, 8.741], [8.144, 7.933, 7.128], [4.557, 4.054, 6.862], [2.656, 6.069, 5.339], [8.594, 9.409, 4.596], [0.882, 6.083, 2.682], [6.449, 5.606, 1.105], [2.26, 1.198, 0.594], [5.533, 0.996, 7.115], [8.887, 0.519, 7.017], [8.965, 4.484, 4.363], [9.95, 8.829, 1.315], [5.736, 5.693, 4.285], [4.981, 7.823, 6.531], [3.526, 9.148, 1.296], [5.783, 0.648, 1.381], [4.006, 6.434, 9.69], [6.992, 8.635, 10.379]]}}, "run_times": ["melt and quench on the learned potential PET-MAD-S 1.6 (with VASP's single points, to correct its pressure), 6 runs (98 to 102 atoms): 7,779 to 10,566 s each on 4 vCPUs (AMD EPYC).", "r²SCAN+rVV10 relaxation in VASP, 6 runs (98 to 102 atoms): 965 to 2,760 s each on 16 vCPUs (AMD EPYC).", "r²SCAN response to a field in VASP, 4 runs (98 to 102 atoms): 1,740 to 2,277 s each on 16 vCPUs (AMD EPYC, Intel Xeon).", "r²SCAN+rVV10 force constants in VASP, 4 runs (98 to 102 atoms): 1,225 to 1,738 s each on 16 vCPUs (AMD EPYC).", "r²SCAN+rVV10 elastic constants in VASP, 6 runs (98 to 102 atoms): 1,862 to 3,244 s each on 16 vCPUs (AMD EPYC, Intel Xeon).", "HSE06 levels in VASP, 4 runs (98 to 102 atoms): 212 to 387 s each on 16 vCPUs (AMD EPYC, Intel Xeon).", "r²SCAN optical spectrum in VASP, 4 runs (98 to 102 atoms): 773 to 1,300 s each on 16 vCPUs (AMD EPYC, Intel Xeon)."]}